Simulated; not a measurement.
{"formula": "ZrPN3", "space_group": "C2/c", "property": "surface energy and band edges", "of": {"face": "(2 2 -1)", "termination": "2 N, with N at 0.24 Å beneath it as cut"}, "method": {"name": "r²SCAN on a slab, with HSE06 for the band edges that are marked so", "program": "dft", "known_error": "In our tests on ten faces, ionisation energies were on average 0.4 eV off in HSE06 and 0.8 in r²SCAN, and up to 1.1 and 1.7 too low (MgO), and seven faces' affinities 0.3 and 0.4 eV off on average, and up to 0.9 and 1.2; the surface energy is untested."}, "notes": ["The band edges are the crystal's own, and leave out the face's states in the gap.", "The cut breaks 10.8 Zr–N (2.06 to 2.51 Å) and 2.7 P–N (1.69 Å) bonds per nm², for the two new faces together.", "The slab is bare and stoichiometric. A learned potential (PET-OMat) chose its cut and starting positions, from which r²SCAN relaxed it, with its middle held. A reconstruction may have been missed.", "The remaining notes are on the crystal's structure and ground state.", "The gap in r²SCAN is typically 20 to 30% too narrow, by our tests."], "structure": {"cell": {"a": 9.821, "b": 8.862, "c": 5.261, "beta": 105.36}, "sites": [["Zr", "4e", 0, 0.1034, 0.25], ["Zr", "4e", 0, 0.6739, 0.25], ["P", "8f", 0.2097, 0.4079, 0.2533], ["N", "8f", 0.1211, 0.1043, 0.6561], ["N", "8f", 0.1285, 0.2578, 0.1343], ["N", "8f", 0.1435, 0.4698, 0.5002]], "relaxed_in": "r²SCAN", "starting_structure": "a calculated one from the Alexandria database", "slab": {"atoms": 120, "thickness_A": 17.9, "surface_cell": {"a": 6.61, "b": 11.27, "gamma": 97.1}}}, "values": {"surface_energy_J_per_m2": 1.29, "ionisation_energy_eV": 6.44, "electron_affinity_eV": 4.04, "ionisation_energy_hse06_eV": 6.98, "electron_affinity_hse06_eV": 3.8, "gap_at_face_eV": 1.83, "filled_surface_states_above_valence_top_eV": 0.56, "tensile_surface_stress_averaged_over_directions_N_per_m": 0.0, "outer_atoms_move_out_from_slab_middle_A": {"N": {"least": -0.28, "greatest": -0.04}}}, "ground_state": {"method": "r²SCAN", "program": "dft", "energy_above_hull_meV_per_atom": 0, "magnetic_order": "none"}, "run_times": {"this_property": ["The learned potential PET-OMat, first guess at the structure, which DFT may not use (20 atoms): 11 s on 4 vCPUs (AMD EPYC).", "The learned potential PET-OMat, screening and relaxations of candidate slabs, 4 runs: from 1.9 min (at most 128 atoms, 1 face) to 11 min (at most 128 atoms, 14 faces) on 16 vCPUs (Intel Xeon), summing to 21 min.", "r²SCAN relaxation in a fixed cell, 6 runs (cell with vacuum): from 19 s (60 atoms, 9 k-points, 6 steps) to 64 s (120 atoms, 6 k-points, 7 steps) on 16 vCPUs, summing to 3.2 min.", "r²SCAN single point, 7 runs (cell with vacuum): from 11 s (80 atoms, 4 k-points) to 64 s (80 atoms, 16 k-points) on 16 vCPUs, summing to 3.3 min.", "r²SCAN single point, 4 runs: from 11 s (20 atoms, 4×4×4 k-mesh) to 17 s (40 atoms, 6 k-points, cell with vacuum) on 4 vCPUs (AMD EPYC), summing to 51 s.", "r²SCAN single point with band energies, 3 runs (cell with vacuum): from 30 s (60 atoms, 16 k-points, bands at 29 k-points) to 65 s (120 atoms, 8 k-points, bands at 17 k-points) on 16 vCPUs (AMD EPYC), summing to 2.3 min.", "r²SCAN single point with band energies, 2 runs (20 atoms, bands at 1 k-point): 8 s (36 k-points) and 10 s (54 k-points) on 4 vCPUs (AMD EPYC).", "HSE06 single point with band energies (20 atoms, 54 k-points, bands at 5 k-points): 22 s on 16 vCPUs (Intel Xeon).", "HSE06 single point, 2 runs (cell with vacuum): 29 s (40 atoms, 6 k-points) and 2.3 min (80 atoms, 4 k-points) on 16 vCPUs.", "Together these used 8.8 vCPU-hours.", "These runs were for 3 cuts of its faces together."]}}